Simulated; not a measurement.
{"formula": "LaNiO3", "space_group": "I4/mcm", "property": "Bader charges", "method": {"name": "r²SCAN+U (U = 2.4 eV on Ni), with Bader's analysis of the density", "program": "our DFT code", "known_error": "In our tests on over 100 crystals, our DFT code's and VASP's mean charges of an element differed by 0.01 e in the median, and by about 0.3 e at most, in perchlorates, where our DFT code's match a calculation with all the electrons."}, "notes": ["A Bader charge is not an oxidation state: in a salt it's usually smaller, and in an alloy it also counts how the atoms share the space.", "Our own script averages the atoms' charges, and gives any maximum of the density on a bond between two like atoms of a non-metal or metalloid to those atoms.", "Electrons between the atoms, as in an electride, count as an atom's unless the density has a maximum there.", "The remaining notes are on the crystal's structure and ground state.", "r²SCAN+U can choose the wrong magnetic order, or give one to a crystal that really has none."], "caution": "The crystal's structure or ground state is in some doubt; see the notes after the results.", "values": {"mean_charges_e": {"La": 2.17, "Ni": 1.45, "O": -1.21}, "mean_basin_volumes_Å3": {"La": 17.0, "Ni": 7.1, "O": 10.9}}, "structure": {"cell": {"a": 5.402, "c": 7.774}, "sites": [["La", "4b", 0, 0.5, 0.25], ["Ni", "4c", 0, 0, 0], ["O", "4a", 0, 0, 0.25], ["O", "8h", 0.2069, 0.7069, 0]], "relaxed_in": "r²SCAN+U (U = 2.4 eV on Ni)", "starting_structure": "a calculated one from the Open Quantum Materials Database"}, "ground_state": {"method": "r²SCAN+U", "program": "our DFT code", "energy_above_hull_meV_per_atom": 0, "magnetic_order": "ferromagnetic"}, "notes_on_the_results": {"notes": ["The remaining notes are on the crystal's structure and ground state.", "The crystal's relaxation began in space group Fmmm with 10 atoms in the primitive cell, and ended within 0.03 Å of the higher symmetry of space group I4/mcm.", "The crystal comes out as a metal with its U, which suits insulators: a U favours moments, and an order of charges or orbitals that would open a gap can be missed."]}, "run_times": {"this_property": ["Our DFT code, r²SCAN+U single point with Bader charges (10 atoms, 9×9×9 k-mesh, spin-polarised): 34 s on 16 vCPUs (Intel Xeon)."]}}